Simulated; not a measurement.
{"formula": "C6H9N3O5S", "space_group": "Cc", "property": "relaxed structure and formation energy", "method": {"name": "r²SCAN+rVV10", "program": "dft", "known_error": "On molecular and organic crystals with hydrogen in our tests, none with a Hubbard U, it put 14 formation energies 0.1 eV per atom below their measured enthalpies, and made volumes 5% too small, on average. Its competing phases and elements may have used any of our builds. Put on one zero, their energies agreed within 0.13 meV per atom in nine of ten, but about one magnetic run in fifty ended in another state."}, "notes": ["The hull is built from a list of measured and predicted phases of these elements, in the same method. Most of those were relaxed by a learned potential and then loosely by DFT, which in a few left the potential's cell as it was.", "The formation energy leaves out zero-point energy, which matters with so much hydrogen, and in our tests those of compounds rich in N–H bonds lay 0.06 to 0.19 eV per atom below their measured enthalpies.", "The cohesive energy is relative to free atoms, and not to free molecules.", "An organic compound can lie far above the hull and still keep, since its bonds change only over high barriers.", "The groups are judged by their atoms' distances, and leave out bonds to metals.", "A label such as C1 counts that element's sites, in the structure's order.", "The formation energy is relative to graphite, H₂ molecules, O₂ molecules, N₂ molecules and orthorhombic S₈.", "In a crystal of molecules, the gap in r²SCAN+rVV10 was typically 35 to 45% narrower than by G₀W₀ in our tests."], "structure": {"cell": {"a": 14.135, "b": 8.091, "c": 8.401, "beta": 106.39}, "sites": [["C", "4a", 0, 0.004, 0], ["C", "4a", 0.0458, 0.1385, 0.5779], ["C", "4a", 0.0526, 0.1508, 0.021], ["C", "4a", 0.1428, 0.137, 0.6771], ["C", "4a", 0.15, 0.1508, 0.1178], ["C", "4a", 0.1959, 0.0094, 0.1966], ["H", "4a", 0.0176, 0.2634, 0.9631], ["H", "4a", 0.1765, 0.2494, 0.737], ["H", "4a", 0.1809, 0.392, 0.0521], ["H", "4a", 0.2068, 0.3574, 0.2566], ["H", "4a", 0.2719, 0.0139, 0.272], ["H", "4a", 0.2785, 0.2802, 0.146], ["H", "4a", 0.4017, 0.2124, 0.7819], ["H", "4a", 0.4246, 0.4991, 0.422], ["H", "4a", 0.5009, 0.0826, 0.8109], ["O", "4a", 0.0431, 0.4527, 0.6396], ["O", "4a", 0.2089, 0.4197, 0.4435], ["O", "4a", 0.313, 0.3943, 0.6883], ["O", "4a", 0.3261, 0.2364, 0.4869], ["O", "4a", 0.3878, 0.2095, 0.0923], ["N", "4a", 0.2063, 0.3031, 0.1419], ["N", "4a", 0.2841, 0.3484, 0.5404], ["N", "4a", 0.4464, 0.1267, 0.8568], ["S", "4a", 0.4781, 0.1751, 0.0502]], "relaxed_in": "r²SCAN+rVV10", "before_relaxation": {"source": "a measured one from the Crystallography Open Database", "space_group": "Cc", "cell": {"a": 14.149, "b": 8.179, "c": 8.693, "beta": 107.13}, "sites": [["C", "4a", 0, 0.0037, 0], ["C", "4a", 0.044, 0.1362, 0.5783], ["C", "4a", 0.0528, 0.1483, 0.0235], ["C", "4a", 0.1392, 0.1348, 0.6813], ["C", "4a", 0.1486, 0.1488, 0.125], ["C", "4a", 0.1921, 0.0103, 0.204], ["H", "4a", 0.0244, 0.2437, 0.972], ["H", "4a", 0.1673, 0.2295, 0.7345], ["H", "4a", 0.185, 0.375, 0.0663], ["H", "4a", 0.214, 0.337, 0.2413], ["H", "4a", 0.2565, 0.0138, 0.2722], ["H", "4a", 0.2689, 0.283, 0.1453], ["H", "4a", 0.4179, 0.194, 0.8123], ["H", "4a", 0.4355, 0.4995, 0.4321], ["H", "4a", 0.498, 0.088, 0.8443], ["O", "4a", 0.0377, 0.445, 0.6397], ["O", "4a", 0.21, 0.4251, 0.4482], ["O", "4a", 0.3105, 0.3973, 0.6879], ["O", "4a", 0.3233, 0.2385, 0.4975], ["O", "4a", 0.383, 0.2135, 0.0759], ["N", "4a", 0.2057, 0.2998, 0.1502], ["N", "4a", 0.2824, 0.3522, 0.5456], ["N", "4a", 0.4505, 0.1289, 0.8627], ["S", "4a", 0.4753, 0.1791, 0.0472]]}}, "values": {"formation_energy_eV_per_atom": -0.339, "energy_above_hull_meV_per_atom": 354, "cohesive_energy_eV_per_atom": 4.46, "band_gap_eV": 4.14, "gap_is_direct": true, "least_direct_gap_eV": 4.14, "density_g_per_cm3": 1.69, "volume_Å3_per_atom": 9.6, "magnetic_order": "none", "covalent_groups_of_non_metals_per_formula_unit": {"C6H9N2O2S": 1, "NO3": 1}, "dimensions_of_bonding": 0, "is_polar": true, "nearest_neighbours_Å": {"H–N": 1.02, "C–H": 1.08, "O–N": 1.24, "C–C": 1.39, "O–S": 1.44}, "neighbours": {"C1, C3, C4 and C6": "1 H at 1.08 Å and 2 C at 1.39 Å (C–C–C 119°)", "C2": "2 C at 1.39 Å (122° apart) and 1 S at 1.77 Å", "C5": "2 C at 1.39 Å and 1 N at 1.45 Å", "H1, H2, H5 and H8": "1 C at 1.08 Å", "H3, H6 and H7": "1 N at 1.03 Å, facing 1 O at 1.82 to 1.95 Å (N–H···O 148 to 167°)", "H4": "1 N at 1.06 Å, facing 1 O at 1.64 Å (N–H···O 173°)", "H9": "1 N at 1.02 Å, facing 1 O at 2.00 Å (N–H···O 150°)", "O1 and O5": "1 S at 1.44 to 1.45 Å", "O2, O3 and O4": "1 N at 1.24 to 1.28 Å", "N1": "3 H (2 at 1.03 and 1 at 1.06 Å) and 1 C at 1.45 Å", "N2": "3 O (1 at 1.24, 1 at 1.25 and 1 at 1.28 Å)", "N3": "2 H at 1.02 and 1.03 Å (114° apart) and 1 S at 1.61 Å", "S": "2 O at 1.44 and 1.45 Å (119° apart), 1 N at 1.61 Å and 1 C at 1.77 Å"}, "lowest_mixture_of_other_formulas": [{"formula": "(NH4)2SO4", "space_group": "Pna2_1", "share_of_atoms": 0.625, "formation_energy_eV_per_atom": -0.92, "structure_is_from": "the Materials Project"}, {"formula": "C", "share_of_atoms": 0.208}, {"formula": "C3H3O3N3", "space_group": "C2/c", "share_of_atoms": 0.167, "formation_energy_eV_per_atom": -0.711, "structure_is_from": "the Materials Project"}], "energy_above_that_mixture_meV_per_atom": 354}, "measured": ["Measured at an unlisted temperature: a = 14.149 Å, b = 8.179 Å, c = 8.693 Å and β = 107.13° (Pandiarajan et al., Acta Crystallographica E, 2011; COD 2231831). The relaxed volume is 4.1% smaller. In the measured cell, the relaxed fractional coordinates put every atom but H within 0.16 Å of its measured place, and every H within 0.34 Å. A measured place of H is often rough, above all where it was found with X-rays, which hardly see H and put it too near the atom that it is bonded to.", "Measured: volume 10.01 Å³/atom (293 K, diffraction)."], "notes_on_the_results": {"notes": ["DFT reaches this structure both by itself and after a learned potential has taken the relaxation's first steps. No distortion of lower symmetry was looked for, except any that an order of spins or orbitals brings, so the crystal may be unstable against one.", "The strongest bonds, judged by their lengths, form separate C₆H₉O₂N₂S and NO₃ groups, and the shortest contact between those is H–O at 1.64 Å. Between atoms other than H it is O–N at 2.69 Å.", "Another structure of this formula, in space group P2_1/c, made of separate C₆H₉ON₃ and SO₄ groups, lies 155 meV per atom below the crystal. That structure has a formation energy of −0.494 eV per atom and 9.1 Å³ per atom, and is listed with 96 atoms in its primitive cell. On its own mesh of k-points, that structure's gap is 2.5 eV in r²SCAN+rVV10.", "The relaxed crystal is itself among the listed phases, and the Materials Project or the COD lists a sample in its space group.", "No moments survive from a start with parallel spins.", "The band gap is direct, at the zone-boundary point k = (1, 0, 0). The valence bands are as high at a point near k = (1, 0.3, 0), to within 0.01 eV. Here k is in the reciprocal axes of the conventional cell."]}, "run_times": {"relaxation_and_ground_state": ["The learned potential PET-MAD, first guess at the structure, which DFT may not use (48 atoms): 44 s on 4 vCPUs (Intel Xeon).", "r²SCAN+rVV10 single point, 2 runs (48 atoms, spin-polarised): 12 s (3×3×3 k-mesh) and 13 s (24 k-points) on 16 vCPUs (AMD EPYC).", "r²SCAN+rVV10 relaxation, 3 runs (48 atoms): from 19 s (18 k-points, 10 steps) to 35 s (3×3×3 k-mesh, 12 steps) on 16 vCPUs (AMD EPYC), summing to 76 s.", "r²SCAN+rVV10 single point with band energies, 2 runs (48 atoms, 3×3×3 k-mesh): 10 s (bands at 14 k-points) and 28 s (bands at 66 k-points) on 16 vCPUs (AMD EPYC).", "Together these used 40 vCPU-minutes."]}}